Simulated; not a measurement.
{"formula": "Sb3O4F", "space_group": "Cc", "property": "band gap under pressure", "method": {"name": "r²SCAN+rVV10, from cells of slightly less and more volume with the shape and atoms relaxed, at 0 K", "program": "dft", "known_error": "In our tests of r²SCAN on nine mostly stiff crystals without moments, the gap's dE/d ln V was on average 1.0 eV from the measured one and its dE/dP 7 meV per GPa, though a soft crystal's error per GPa can be many times that."}, "notes": ["Its molecules, chains or layers are only weakly bound to one another, so the modulus, and any slope per GPa, is rough.", "The slopes leave out spin–orbit coupling, which can change them.", "The remaining notes are on the crystal's structure and ground state.", "The gap in r²SCAN+rVV10 is typically 20 to 30% too narrow, by our tests."], "caution": "Some of these results are doubtful; see the notes after them.", "values": {"gap_slope_with_pressure_meV_per_GPa": -51.5, "gap_slope_with_log_volume_eV": 1.33, "least_direct_gap_slope_with_log_volume_eV": 0.87, "hydrostatic_bulk_modulus_GPa": 25.9}, "structure": {"cell": {"a": 20.476, "b": 4.852, "c": 5.597, "beta": 102.66}, "sites": [["Sb", "4a", 0, 0.1992, 0], ["Sb", "4a", 0.1517, 0.2501, 0.6806], ["Sb", "4a", 0.3476, 0.2081, 0.7164], ["O", "4a", 0.0593, 0.1232, 0.6554], ["O", "4a", 0.134, 0.413, 0.3501], ["O", "4a", 0.3939, 0.0483, 0.4704], ["O", "4a", 0.4474, 0.4367, 0.7533], ["F", "4a", 0.2833, 0.1128, 0.1009]], "relaxed_in": "r²SCAN+rVV10", "starting_structure": "a calculated one from the Alexandria database"}, "ground_state": {"method": "r²SCAN+rVV10", "program": "dft", "energy_above_hull_meV_per_atom": 30, "band_gap_eV": 2.84, "band_gap_with_spin_orbit_eV": 2.81, "magnetic_order": "none"}, "notes_on_the_results": {"notes": ["With 2% less and more volume (steps of 0.02 in ln V), and the shape and atoms relaxed, the pressure changes by +0.56 and −0.48 GPa, which is a bulk modulus of 25.9 GPa. Each 1% of volume changes a by 0.47%, b by 0.36% and c by 0.16%, and the angles too.", "The r²SCAN+rVV10 gap changes by −26 meV when squeezed and by +28 meV when stretched, so dE/d ln V is 1.33 eV and dE/dP is −51.5 meV per GPa.", "The least direct gap changes by −16 meV when squeezed and by +19 meV when stretched, so its dE/d ln V is 0.87 eV and its dE/dP is −33.6 meV per GPa.", "In this method a strain lowers the structure's energy, so it is mechanically unstable, and these results are for it with its symmetry kept.", "A slope of under 1 eV in the volume is within the method's error, so even its sign is unsure.", "The remaining notes are on the crystal's structure and ground state.", "Another structure of this formula, one from the Materials Project in space group P2/c, whose strongest bonds, judged by their lengths, form a three-dimensional network, lies 21 meV per atom below the crystal."]}, "run_times": {"this_property": ["r²SCAN+rVV10 relaxation in a fixed cell, 9 runs (16 atoms, 160 k-points): from 32 s (1 step) to 84 s (7 steps) on 16 vCPUs (Intel Xeon), summing to 8.4 min.", "r²SCAN+rVV10 single point with band energies, 3 runs (16 atoms, 36 k-points): from 10 s (bands at 28 k-points) to 12 s (bands at 35 k-points) on 16 vCPUs (Intel Xeon), summing to 34 s.", "Together these used 2.4 vCPU-hours."]}}